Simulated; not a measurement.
{"fragment": "SiHN(C(CH3)(NCH(CH3)2))(CH(CH3)2)", "formula": "SiC8H18N2", "face": "NiSi(010)", "about": "Part of a network of reactions for the thermal atomic layer deposition of NiSi on itself. The slab was cut from the crystal at rev-vdW-DF2's lattice (a = 5.156, b = 3.364, c = 5.600 Å), and is 6.7 Å thick, with its lowest 40% of atoms held and Ni and Si outermost. In rev-vdW-DF2 its surface energy is 16% above that of the lowest face that was tried, (111), at chemical potentials midway between those of the film's equilibria with its two neighbouring solids. In rev-vdW-DF2's tests of this slab with Cl, CO and an adatom, a finer k-mesh than the energies' moved an energy of adsorption by up to 0.01 eV (0.9%), a wider cell (where the site was the same) by 0.05 eV (3.9%), and more held layers by 0.03 eV (2.3%), where the percentages are of those energies' mean size. Large adsorbates in the wide cell also shift the top atoms sideways, by up to 0.5 Å, which those tests don't cover. ", "method": "Plane-wave PAW DFT. rev-vdW-DF2 made the structures and vibrations, from starts that learned potentials proposed, and r²SCAN+rVV10, optB88-vdW and RPBE are single points on those structures. optB88-vdW is close kin to rev-vdW-DF2, so their agreement shows little, and RPBE has no dispersion, so it binds large fragments too weakly. A star marks what is adsorbed. Each fragment is alone in its cell on a clean face, where a film that grows is crowded and rough. Energies are electronic, with no zero-point energy unless they say so. The slab is Ni60Si60, with its lowest 48 atoms held, in a cell of 1.73 nm² by 25 Å, with a dipole correction. Its k-mesh is 2×2 shifted for structures and 3×3 shifted for energies, which are extrapolated from a Gaussian smearing of 0.2 eV. Each energy had a search for lower electronic states. rev-vdW-DF2's also tested for a magnet, and the other methods have spin only where it found one. Free molecules and solids were relaxed in rev-vdW-DF2 too, in cells and meshes of their own, and each method has one cutoff for them and the slab. Atoms count as bonded within 1.22 times the sum of their covalent radii plus 0.1 Å, and hollows of different stacking aren't told apart. Wavenumbers are with the slab held still, so by the reduced mass the stretch of a bond to one of its atoms is too low, by up to about half where that atom is much the lighter.", "search": "The learned potential PET-MAD relaxed 112 starts, which were made by docking it at random sites. It then tried 96 changes to the lowest. Another learned potential relaxed 144 more starts. DFT relaxed 4 of the proposed structures.", "known_errors": ["Against 9 binding energies of H, O and small molecules on Ru, Rh and Ir, derived from measurements, the mean absolute error was 0.33 eV (29% of the mean size) in rev-vdW-DF2, 0.49 (43%) in r²SCAN+rVV10, 0.33 (29%) in optB88-vdW and 0.29 (25%) in RPBE. In rev-vdW-DF2, all of them were too strong. RPBE's error is mostly that of NH₃ and two alkanes, which it binds too weakly or not at all. In rev-vdW-DF2, 7 differences between them of over 0.2 eV (0.61 on average) were 25% off, and 100% had the right sign. So rev-vdW-DF2 missed our pass mark (0.2 eV and 25%, with differences under 50% off and 85% right in sign). Trends between faces are barely tested. No measured case had a halogen, a precursor or a large ligand, or was on Mo or a compound.", "A random 75 early fragments were searched again, about three times as hard and from another seed. In rev-vdW-DF2 that found a state over 0.1 eV lower (3% of a mean formation energy) in 6 of them, by at most 0.8 eV. The larger ones among them had had about 50 to 65 starts on PET-MAD, where later ones have 112."], "first_starts_that_became_something_else_on_PET-MAD": {"[CH3][CH]([CH3])[N]1[SiH]2[N]([CH]([CH3])[CH3])[C]12[CH3]*": 11, "cyclo[C(CH3)N(CH(CH3)2)SiHN(CH(CH3)2)]*": 5, "SiN(C(CH3)(NCH(CH3)2))(CH(CH3)2)* + H*": 5, "iPr-amd* + SiH*": 2, "others": 5}, "formation_energy_eV": {"reaction": "8 CH4(g) + 2 NH3(g) + SiH4(g) → SiHN(C(CH3)(NCH(CH3)2))(CH(CH3)2)* + 12 H2(g)", "rev-vdW-DF2": 4.28, "r²SCAN+rVV10": 4.94, "optB88-vdW": 4.19, "RPBE": 7.89, "range": "3.70 eV, 69% of their mean size (0.75 eV without RPBE)", "signs": "agree"}, "in_rev-vdW-DF2": {"bonded": "C to 1 Si; N to 1 Si; Si to 2 Ni", "bonds_to_the_slab_Å": {"C5–Si(s)": [2.03], "N6–Si(s)": [1.75], "Si18–Ni(s)": [2.25, 2.3]}, "own_bonds_Å": {"C1–C5": 1.53, "C5–N6": 1.49, "N6–C7": 1.49, "C7–C9": 1.53, "C7–C13": 1.53, "C5–N17": 1.48, "N17–Si18": 1.73, "Si18–H19": 1.5, "N17–C20": 1.49, "C20–C22": 1.53, "C20–C26": 1.53}, "bader_charge_e": -0.9, "bader_charges_e": {"C1": 0.01, "C5": 0.08, "N6": -1.36, "C7": 0.34, "C9": 0.01, "C13": 0.01, "N17": -1.38, "Si18": 1.68, "C20": 0.34, "C22": 0.02, "C26": 0.02}, "work_function_eV": {"clean": 5.02, "with_it": 4.19}, "d_band_centre_of_the_bonded_atoms_when_clean_eV": -1.77, "largest_move_of_a_slab_atom_Å": 0.45, "poses_and_their_eV_above_it_on_the_structures_mesh": [["C to 1 Si; N to 1 Si; Si to 2 Ni", 0.0], ["N to 1 Si; N to 1 Ni; Si to 2 Si", 0.02], ["N to 1 Ni; N to 1 Si; Si to 2 Ni and 1 Si", 0.06], ["N to 1 Si; Si to 2 Si", 0.16]], "structure_Å": "C1 0.00 0.00 2.52; H2 0.35 -0.77 1.82; H3 -1.07 -0.18 2.73; H4 0.58 -0.14 3.45; C5 0.24 1.38 1.88; N6 1.70 1.56 1.67; C7 2.51 1.72 2.91; H8 1.79 1.70 3.75; C9 3.22 3.07 2.94; H10 3.77 3.20 3.88; H11 2.50 3.90 2.84; H12 3.95 3.14 2.11; C13 3.50 0.57 3.13; H14 3.97 0.66 4.12; H15 3.00 -0.41 3.07; H16 4.29 0.58 2.37; N17 -0.32 2.49 2.68; Si18 -0.75 3.93 1.82; H19 -1.36 4.81 2.87; C20 -0.74 2.28 4.10; H21 -0.30 1.32 4.42; C22 -2.26 2.16 4.22; H23 -2.66 1.38 3.54; H24 -2.75 3.11 3.95; H25 -2.55 1.90 5.25; C26 -0.18 3.35 5.04; H27 -0.64 4.33 4.85; H28 0.91 3.45 4.93; H29 -0.40 3.08 6.08; Si(s) -0.79 1.34 0.13; Si(s) 2.42 1.49 0.08; Ni(s) 0.21 4.87 0.02; Ni(s) -1.90 3.49 -0.12"}, "run_times": ["a search for a fragment's poses with the learned potential PET-MAD (149 atoms): 1,387 s on 16 vCPUs (Intel Xeon).", "relaxations with a learned potential, and not DFT (149 atoms): 32 s on one shared H100.", "rev-vdW-DF2 relaxation of a slab, 5 runs (120 to 149 atoms): 128 to 980 s each on 16 vCPUs (AMD EPYC, Intel Xeon).", "rev-vdW-DF2 single point on a slab, with a search for lower electronic states, 4 runs (120 to 149 atoms): 95 to 928 s each on 16 vCPUs (AMD EPYC, Intel Xeon).", "r²SCAN+rVV10 single point on a slab, with a search for lower electronic states, 2 runs (120 to 149 atoms): 472 to 687 s each on 16 vCPUs (Intel Xeon).", "optB88-vdW single point on a slab, with a search for lower electronic states, 2 runs (120 to 149 atoms): 124 to 236 s each on 16 vCPUs (AMD EPYC).", "RPBE single point on a slab, with a search for lower electronic states, 2 runs (120 to 149 atoms): 119 to 145 s each on 16 vCPUs (Intel Xeon).", "rev-vdW-DF2 force constants of an adsorbate by finite differences in the DFT code, 5 runs (149 atoms): 873 to 1,503 s each on 16 vCPUs (AMD EPYC)."]}